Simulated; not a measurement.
{"formula": "Ca3NiGa2", "space_group": "Pnma", "property": "relaxed structure and formation energy", "method": {"name": "r²SCAN", "program": "dft", "known_error": "On alloys and other crystals with few anions or none in our tests, it missed measured formation enthalpies by 0.05 eV per atom and volumes by 1.5% on average. Its competing phases and elements may have used any of our builds. Put on one zero, their energies agreed within 0.13 meV per atom in nine of ten, but about one magnetic run in fifty ended in another state."}, "notes": ["A learned potential took the relaxation's first steps, and DFT finished it. No distortion of lower symmetry was looked for, except any that an order of spins or orbitals brings, so the crystal may be unstable against one.", "The hull is built from a list of measured and predicted phases of these elements, in the same method. Most of those were relaxed by a learned potential and then loosely by DFT, which in a few left the potential's cell as it was.", "In our tests the cohesive energies of 22 transition metals missed by 0.4 eV per atom on average, and a compound carries its elements' errors in proportion.", "The states at the Fermi level are averaged over about 0.1 eV.", "A label such as Ca1 counts that element's sites, in the structure's order.", "The formation energy is relative to fcc Ca, ferromagnetic fcc Ni and α-Ga.", "Our list of phases has no other structure of this formula, so none was compared."], "structure": {"cell": {"a": 11.828, "b": 4.225, "c": 12.077}, "sites": [["Ca", "4c", 0.0609, 0.25, 0.1207], ["Ca", "4c", 0.2073, 0.25, 0.7973], ["Ca", "4c", 0.3893, 0.25, 0.0554], ["Ni", "4c", 0.123, 0.25, 0.3638], ["Ga", "4c", 0.2882, 0.25, 0.4851], ["Ga", "4c", 0.4596, 0.25, 0.8112]], "relaxed_in": "r²SCAN", "before_relaxation": {"source": "a calculated one from the Alexandria database", "space_group": "Pnma", "cell": {"a": 11.874, "b": 4.304, "c": 11.973}, "sites": [["Ca", "4c", 0.0587, 0.25, 0.1212], ["Ca", "4c", 0.2097, 0.25, 0.7983], ["Ca", "4c", 0.3883, 0.25, 0.0572], ["Ni", "4c", 0.1223, 0.25, 0.3651], ["Ga", "4c", 0.2894, 0.25, 0.4891], ["Ga", "4c", 0.4628, 0.25, 0.8113]]}}, "values": {"formation_energy_eV_per_atom": -0.392, "energy_above_hull_meV_per_atom": 49, "cohesive_energy_eV_per_atom": 3.16, "band_gap_eV": 0.0, "states_at_fermi_level_per_eV_per_atom": 0.73, "unenhanced_sommerfeld_coefficient_mJ_per_K2_per_mol_of_atoms": 1.73, "density_g_per_cm3": 3.5, "volume_Å3_per_atom": 25.15, "magnetic_order": "none", "dimensions_of_bonding": 3, "is_polar": false, "nearest_neighbours_Å": {"Ni–Ga": 2.41, "Ca–Ni": 2.93, "Ca–Ga": 2.99}, "neighbours": {"Ca1": "1 Ni at 3.03 Å, 5 Ga (2 at 3.13, 2 at 3.21 and 1 at 3.47 Å) and 7 Ca at 3.88 to 4.07 Å", "Ca2": "4 Ga (1 at 2.99, 2 at 3.10 and 1 at 3.21 Å), 2 Ni at 3.02 Å and 3 Ca (2 at 3.78 and 1 at 3.79 Å)", "Ca3": "3 Ni (1 at 2.93 and 2 at 3.14 Å), 5 Ga (1 at 3.06, 2 at 3.10 and 2 at 3.20 Å) and 5 Ca (2 at 3.62, 2 at 3.78 and 1 at 3.79 Å)", "Ni": "3 Ga (2 at 2.41 and 1 at 2.44 Å) and 6 Ca at 2.93 to 3.14 Å", "Ga1": "1 Ni at 2.44 Å and 7 Ca (4 at 3.10, 2 at 3.21 and 1 at 3.47 Å)", "Ga2": "2 Ni at 2.41 Å (122° apart) and 7 Ca at 2.99 to 3.21 Å"}, "lowest_mixture_of_other_formulas": [{"formula": "Ca28Ga11", "space_group": "Imm2", "share_of_atoms": 0.466, "formation_energy_eV_per_atom": -0.362, "structure_is_from": "the Materials Project"}, {"formula": "Ca3Ni4Ga4", "space_group": "I-43m", "share_of_atoms": 0.458, "formation_energy_eV_per_atom": -0.508, "structure_is_from": "the Materials Project"}, {"formula": "Ca8Ga7", "space_group": "P2_13", "share_of_atoms": 0.075, "formation_energy_eV_per_atom": -0.519, "structure_is_by_analogy": true}], "energy_above_that_mixture_meV_per_atom": 49}, "notes_on_the_results": {"notes": ["The relaxed crystal is itself among the listed phases, one from Alexandria.", "No lower state came from starting with parallel or opposed spins."]}, "run_times": {"relaxation_and_ground_state": ["The learned potential PET-OMat, first guess at the structure, which DFT may not use (24 atoms): 8 s on 4 vCPUs (AMD EPYC).", "r²SCAN single point (24 atoms, 20 k-points, spin-polarised): 2.2 min on 4 vCPUs (Intel Xeon).", "r²SCAN single point, 11 runs: from 7 s (24 atoms, 81 k-points, light settings) to 83 s (24 atoms, 81 k-points, spin-polarised, light settings) on 16 vCPUs, summing to 6.8 min.", "r²SCAN relaxation, 2 runs (24 atoms, 5 steps): 30 s (84 k-points) and 32 s (144 k-points) on 16 vCPUs.", "r²SCAN single point with band energies (24 atoms, 84 k-points, bands at 94 k-points): 61 s on 16 vCPUs (Intel Xeon).", "Together these used 2.5 vCPU-hours."]}}